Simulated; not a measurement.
{"material": "amorphous SiO₂/largely crystalline HfO₂ with an oxide layer of 50% Ca and 50% Mg, at 10.9×10¹⁴ cations/cm²", "family": "thinner and thicker dipole layers between amorphous silica and largely crystalline hafnia", "design": {"dopant": "Ca", "codopant": "Mg", "share": 50, "cations": 12}, "added_cations_1e14_per_cm2": {"Ca": 5.44, "Mg": 5.44}, "method": "Learned potentials made this structure. NEP89 quenched the two films, and PET-MAD relaxed them, and then, with every mass set to 25 u, melted the middle of the stack at 5000 K, held it at 3200 K for 4.5 ps, cooled it to 1400 K in 9 ps and then to 100 K, and relaxed it. r²SCAN at 500 eV (PAW, Γ point, dipole correction) then relaxed it for up to 12 steps, towards 0.12 eV/Å. Atoms tagged 0 stayed where the potentials put them, and those tagged 2 moved as one body. The undoped stacks' and crystalline oxides' values were calculated beforehand in the DFT code, with the same PAW files. A threshold shift is the vacuum step of a blank, which is the same stack with a layer of HfO₂, less this stack's. The blank's layer has as many cations as this one. What HSE06 adds to the blank is taken from a blank with eight. No cell was tested for whether bonds still join the silica to the hafnia.", "check_against_measurements": "At this dose the method failed its check. With La, Al and Y, mean shifts from the blank were 0.37 V off, where predicting no shift gives 0.29, though the three came out in the measured order. From the stack with no layer, which wasn't the check's zero, they were 0.20 V off. The measured values were interpolated or scaled from other doses, and the other elements and quantities are unchecked at this one. No measured shift was compared for Ca. Measured with Mg alone, in other stacks: −0.2 V (Ritzenthaler et al., ICICDT 2015) and −0.5 V (Sato et al., VLSI Symposium 2008), both at unknown doses.", "limits": "There is no silicon channel, gate metal or fixed charge, and the layer was put at the interface by hand. The potentials have no explicit long-range electrostatics. PET-MAD's energies favour large dipoles more than r²SCAN's do, so it probably exaggerates differences between layers. The slab's free faces can set its gap. The melt's height is fixed by an assumed volume for each oxide, which the added thickness mostly repeats.", "note": "This is one small glass. Its step scatters from glass to glass by 0.6 to 1.2 V, depending on the layer, so only the mean of many is a prediction. A state's shares are as the DFT code divides it among the atoms, and another division would give other shares.", "zero_of_the_shifts": "The blank only adds HfO₂ to HfO₂, which should shift nothing, yet its vacuum step lies 0.41 ± 0.05 V from that of the stack with no layer, for an unknown cause. So the zero of these shifts is unsure by about that much, and those from the blank were mostly more negative than the measured ones.", "threshold_shift_of_all_cells_V": {"mean": -1.0, "standard_error": 0.08, "cells": 127, "mean_from_the_stack_with_no_layer": -0.579}, "r2SCAN": {"vacuum_step_hafnia_less_silica_eV": -0.968, "slab_gap_eV": 4.29, "highest_filled_state_shares": {"Si": 0.0, "O": 0.93, "Hf": 0.04, "Mg": 0.02, "Ca": 0.01}, "lowest_empty_state_shares": {"Si": 0.0, "O": 0.39, "Hf": 0.6, "Mg": 0.0, "Ca": 0.0}, "threshold_shift_V": -0.962, "largest_force_left_eV_per_angstrom": 0.079, "dopants": {"Ca": {"effective_coordination_number": 4.85, "oxygen_bond_angstrom": 2.36, "share_of_its_oxygens_on_Si": 0.7, "share_of_its_oxygens_on_Hf": 0.41}, "Mg": {"effective_coordination_number": 4.39, "oxygen_bond_angstrom": 2.012, "share_of_its_oxygens_on_Si": 0.5, "share_of_its_oxygens_on_Hf": 0.67}}, "Si_O_Si_bridges": 37, "oxygens_on_one_Si": 21, "O_O_bonds": 0}, "structure_from_the_learned_potentials": {"cell_angstrom": [10.5, 10.5, 30.0], "elements": "Si Si O O Si O O Si O Si Si Si O O O O Si Si O O O O Si O O O O O Si O Si O O O O O Si O Si O Si O O O O O O O O O Si O Si Si Si Si O Si O O O O O Si Si O O O O O O Si O Hf O Hf O O O O O O O O O Hf O Hf Hf O O O O O O Hf Hf O Hf Hf O O O O O O Hf Hf O Hf Hf Hf O O Hf O Hf O O Hf O Hf O O Hf Hf O Hf O O O O O O Hf O O O O Hf O Hf O O Mg O Mg O O O Ca Ca O Mg Ca O Ca O Mg Ca O O O Mg O Mg Ca O", "tags": "011000010001101000101101010110100101011010111000000101110001111011010101222121111121211212211212111121122221112122212222222212112221112211221111111111111111111111111111", "positions_angstrom": [[4.136, 7.156, 6.665], [5.155, 3.305, 15.259], [8.318, 5.325, 13.347], [8.192, 3.64, 8.983], [0.783, 10.255, 6.317], [3.46, 0.611, 9.349], [5.888, 6.121, 8.884], [3.18, 10.078, 12.784], [10.328, 5.417, 8.262], [1.398, 2.364, 6.811], [1.23, 7.497, 6.236], [0.703, 7.548, 15.906], [7.525, 0.463, 12.525], [1.045, 3.868, 6.387], [1.887, 5.633, 9.635], [9.166, 0.664, 9.182], [3.33, 0.616, 7.742], [4.938, 7.411, 9.28], [4.769, 9.84, 12.801], [4.761, 0.127, 7.202], [6.034, 5.974, 12.32], [7.022, 6.827, 17.381], [5.347, 4.935, 7.862], [3.176, 1.042, 11.888], [4.253, 4.158, 8.771], [7.697, 9.734, 14.753], [7.31, 9.97, 7.418], [10.183, 7.672, 10.139], [8.397, 0.484, 13.892], [4.71, 5.647, 6.546], [8.566, 3.871, 10.533], [0.608, 2.029, 8.192], [0.932, 1.259, 5.682], [0.984, 0.825, 10.443], [3.703, 7.352, 8.224], [3.884, 4.841, 11.245], [5.804, 9.42, 7.486], [2.443, 2.984, 10.184], [9.224, 6.332, 12.232], [8.168, 1.87, 7.037], [10.364, 1.679, 9.601], [9.794, 10.191, 6.913], [5.932, 3.926, 13.909], [2.752, 0.088, 14.274], [0.204, 6.261, 12.819], [0.265, 6.257, 5.793], [1.03, 7.616, 7.866], [5.348, 8.243, 6.418], [2.071, 10.156, 7.335], [5.714, 8.797, 8.99], [7.937, 3.423, 7.41], [9.797, 2.789, 10.652], [8.584, 0.428, 7.66], [2.54, 1.401, 10.452], [3.015, 4.518, 9.877], [2.143, 2.928, 16.043], [6.418, 3.913, 7.233], [10.377, 4.962, 6.7], [2.784, 7.264, 5.808], [2.052, 9.037, 12.301], [9.988, 0.335, 13.523], [7.288, 3.615, 11.613], [5.173, 1.728, 14.845], [0.256, 6.779, 9.031], [4.421, 6.2, 11.956], [4.54, 7.395, 10.828], [2.973, 2.084, 7.112], [9.028, 5.369, 10.886], [0.846, 8.879, 5.466], [1.62, 3.941, 17.169], [8.918, 4.305, 6.455], [6.895, 4.701, 12.842], [3.562, 0.318, 24.47], [10.182, 7.316, 23.006], [6.048, 2.066, 22.706], [8.648, 5.704, 20.469], [6.046, 5.565, 22.714], [4.466, 7.195, 20.831], [6.914, 5.267, 19.618], [4.71, 8.85, 18.881], [9.092, 4.003, 16.403], [4.562, 5.493, 18.621], [0.797, 9.064, 22.714], [9.866, 9.092, 18.792], [0.795, 5.567, 22.72], [0.565, 7.381, 19.074], [2.386, 1.396, 16.52], [2.269, 2.067, 24.098], [5.931, 0.103, 18.655], [8.811, 3.815, 24.475], [8.772, 2.071, 22.511], [0.784, 8.891, 15.016], [9.985, 0.327, 20.856], [3.524, 2.073, 22.514], [7.47, 0.504, 20.257], [10.182, 3.816, 23.003], [3.539, 1.995, 20.36], [9.748, 5.708, 18.778], [8.924, 2.151, 17.057], [8.84, 2.023, 20.344], [6.047, 9.065, 22.711], [7.201, 9.003, 18.773], [9.711, 3.884, 20.856], [3.523, 9.064, 22.518], [3.56, 3.816, 24.473], [8.769, 5.565, 22.518], [2.268, 5.565, 24.103], [3.498, 9.169, 20.41], [1.756, 8.428, 20.162], [8.526, 9.208, 20.354], [2.268, 9.064, 24.102], [0.843, 0.47, 15.04], [8.811, 0.318, 24.465], [8.809, 7.316, 24.476], [7.517, 9.064, 24.099], [9.935, 7.316, 20.886], [10.185, 0.316, 22.998], [6.37, 3.815, 24.524], [3.519, 5.565, 22.516], [7.519, 2.067, 24.095], [3.559, 7.315, 24.471], [4.935, 0.316, 23.0], [6.372, 0.318, 24.524], [1.119, 3.814, 24.53], [3.45, 5.352, 20.365], [7.517, 5.564, 24.101], [7.496, 0.777, 17.429], [5.895, 3.789, 18.678], [1.122, 0.317, 24.524], [1.119, 7.318, 24.534], [6.369, 7.316, 24.527], [2.436, 0.457, 19.73], [4.764, 0.289, 20.88], [5.259, 10.287, 16.803], [4.931, 3.816, 22.999], [8.771, 9.062, 22.516], [4.9, 2.005, 18.815], [2.295, 3.536, 20.202], [0.797, 2.068, 22.711], [4.932, 7.314, 23.0], [1.048, 2.669, 14.845], [6.099, 7.22, 19.055], [7.435, 7.444, 20.622], [4.83, 3.797, 20.769], [8.592, 5.721, 17.123], [3.652, 6.678, 13.228], [0.728, 4.016, 19.018], [1.528, 7.745, 17.302], [9.681, 7.093, 16.206], [3.555, 3.697, 15.46], [6.662, 8.672, 12.886], [10.364, 4.692, 14.651], [5.891, 3.7, 16.631], [3.878, 0.473, 15.779], [5.592, 1.513, 12.514], [10.192, 2.084, 18.781], [10.317, 9.318, 11.623], [7.73, 2.929, 18.849], [6.604, 0.65, 15.722], [8.415, 8.94, 16.845], [8.166, 1.74, 14.92], [1.895, 5.835, 19.23], [1.518, 6.35, 15.163], [1.833, 7.256, 13.35], [10.161, 0.557, 16.593], [0.585, 0.244, 19.1], [2.903, 5.808, 16.983], [8.581, 7.791, 12.243]]}, "structure_after_r2SCAN": {"cell_angstrom": [10.5, 10.5, 30.0], "elements": "Si Si O O Si O O Si O Si Si Si O O O O Si Si O O O O Si O O O O O Si O Si O O O O O Si O Si O Si O O O O O O O O O Si O Si Si Si Si O Si O O O O O Si Si O O O O O O Si O Hf O Hf O O O O O O O O O Hf O Hf Hf O O O O O O Hf Hf O Hf Hf O O O O O O Hf Hf O Hf Hf Hf O O Hf O Hf O O Hf O Hf O O Hf Hf O Hf O O O O O O Hf O O O O Hf O Hf O O Mg O Mg O O O Ca Ca O Mg Ca O Ca O Mg Ca O O O Mg O Mg Ca O", "tags": "011000010001101000101101010110100101011010111000000101110001111011010101222121111121211212211212111121122221112122212222222212112221112211221111111111111111111111111111", "positions_angstrom": [[4.136, 7.156, 6.665], [5.359, 3.089, 15.217], [8.431, 5.189, 13.356], [8.192, 3.64, 8.983], [0.783, 10.255, 6.317], [3.46, 0.611, 9.349], [5.888, 6.121, 8.884], [3.333, 9.953, 12.688], [10.328, 5.417, 8.262], [1.398, 2.364, 6.811], [1.23, 7.497, 6.236], [0.922, 7.327, 15.848], [7.707, 0.326, 12.494], [1.045, 3.868, 6.387], [1.892, 5.614, 9.645], [9.166, 0.664, 9.182], [3.33, 0.616, 7.742], [4.938, 7.411, 9.28], [4.926, 9.749, 12.609], [4.761, 0.127, 7.202], [6.142, 5.857, 12.283], [7.251, 6.601, 17.301], [5.347, 4.935, 7.862], [3.223, 0.973, 11.895], [4.253, 4.158, 8.771], [7.879, 9.569, 14.708], [7.31, 9.97, 7.418], [10.134, 7.679, 10.1], [8.575, 0.325, 13.861], [4.71, 5.647, 6.546], [8.626, 3.837, 10.518], [0.608, 2.029, 8.192], [0.932, 1.259, 5.682], [1.014, 0.786, 10.438], [3.703, 7.352, 8.224], [3.902, 4.824, 11.256], [5.804, 9.42, 7.486], [2.468, 2.964, 10.221], [9.34, 6.216, 12.282], [8.168, 1.87, 7.037], [10.397, 1.638, 9.6], [9.794, 10.191, 6.913], [6.07, 3.791, 13.884], [2.978, -0.156, 14.233], [0.343, 6.12, 12.796], [0.265, 6.257, 5.793], [1.03, 7.616, 7.866], [5.348, 8.243, 6.418], [2.071, 10.156, 7.335], [5.714, 8.797, 8.99], [7.937, 3.423, 7.41], [9.854, 2.765, 10.63], [8.584, 0.428, 7.66], [2.566, 1.38, 10.483], [3.024, 4.502, 9.895], [2.352, 2.706, 15.967], [6.418, 3.913, 7.233], [10.377, 4.962, 6.7], [2.784, 7.264, 5.808], [2.188, 8.929, 12.203], [10.167, 0.167, 13.498], [7.373, 3.522, 11.592], [5.381, 1.521, 14.775], [0.256, 6.779, 9.031], [4.529, 6.144, 11.958], [4.601, 7.345, 10.835], [2.973, 2.084, 7.112], [9.092, 5.323, 10.894], [0.846, 8.879, 5.466], [1.813, 3.731, 17.069], [8.918, 4.305, 6.455], [7.005, 4.596, 12.829], [3.832, 0.061, 24.392], [10.452, 7.058, 22.928], [6.318, 1.809, 22.628], [8.914, 5.453, 20.396], [6.316, 5.308, 22.636], [4.755, 6.935, 20.753], [7.176, 5.025, 19.546], [4.961, 8.59, 18.802], [9.339, 3.783, 16.36], [4.812, 5.234, 18.542], [1.067, 8.807, 22.636], [10.128, 8.842, 18.719], [1.064, 5.309, 22.642], [0.823, 7.133, 19.013], [2.596, 1.181, 16.463], [2.539, 1.809, 24.02], [6.176, -0.144, 18.624], [9.08, 3.557, 24.397], [9.041, 1.814, 22.433], [1.006, 8.649, 14.913], [10.265, 0.081, 20.772], [3.794, 1.816, 22.436], [7.75, 0.258, 20.2], [10.452, 3.558, 22.925], [3.792, 1.733, 20.284], [10.002, 5.472, 18.701], [9.153, 1.935, 17.011], [9.12, 1.774, 20.275], [6.317, 8.808, 22.633], [7.452, 8.762, 18.724], [9.988, 3.634, 20.779], [3.792, 8.806, 22.44], [3.83, 3.558, 24.395], [9.038, 5.308, 22.44], [2.538, 5.307, 24.025], [3.763, 8.904, 20.339], [2.043, 8.117, 20.121], [8.796, 8.963, 20.285], [2.538, 8.807, 24.024], [1.056, 0.251, 14.974], [9.08, 0.061, 24.387], [9.079, 7.058, 24.398], [7.787, 8.807, 24.021], [10.209, 7.055, 20.812], [10.455, 0.059, 22.92], [6.639, 3.557, 24.446], [3.789, 5.308, 22.438], [7.789, 1.809, 24.017], [3.829, 7.058, 24.393], [5.205, 0.059, 22.922], [6.642, 0.06, 24.446], [1.389, 3.557, 24.452], [3.71, 5.105, 20.28], [7.787, 5.307, 24.023], [7.749, 0.534, 17.396], [6.14, 3.544, 18.635], [1.392, 0.059, 24.446], [1.389, 7.06, 24.456], [6.639, 7.059, 24.449], [2.697, 0.185, 19.665], [5.039, 0.031, 20.789], [5.484, 10.08, 16.765], [5.201, 3.558, 22.921], [9.041, 8.804, 22.438], [5.154, 1.757, 18.752], [2.566, 3.281, 20.106], [1.067, 1.81, 22.633], [5.202, 7.056, 22.922], [1.276, 2.445, 14.753], [6.361, 6.977, 18.996], [7.717, 7.192, 20.55], [5.093, 3.547, 20.686], [8.82, 5.498, 17.064], [3.83, 6.664, 13.256], [0.98, 3.776, 18.939], [1.76, 7.539, 17.231], [9.902, 6.873, 16.142], [3.766, 3.48, 15.414], [6.786, 8.54, 12.906], [10.604, 4.498, 14.628], [6.13, 3.427, 16.582], [4.097, 0.251, 15.738], [5.779, 1.378, 12.438], [10.454, 1.844, 18.701], [10.438, 9.212, 11.643], [7.988, 2.687, 18.796], [6.817, 0.48, 15.713], [8.637, 8.727, 16.786], [8.362, 1.568, 14.901], [2.157, 5.578, 19.133], [1.727, 6.124, 15.106], [1.972, 7.16, 13.332], [10.394, 0.324, 16.523], [0.844, 0.015, 18.991], [3.133, 5.587, 16.915], [8.725, 7.682, 12.34]]}, "run_times": ["melt and quench of 2 cells with the learned potential PET-MAD, 64 runs (168 atoms): 3,122 to 6,261 s each on 4 vCPUs (AMD EPYC, Intel Xeon).", "r²SCAN relaxation, 127 runs (168 atoms): 114 to 1,164 s each on 16 vCPUs (AMD EPYC, Intel Xeon).", "HSE06 single point, 4 runs (168 atoms): 612 to 856 s each on 16 vCPUs (AMD EPYC, Intel Xeon)."]}